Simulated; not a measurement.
{"formula": "AgAu3", "space_group": "P6_3/mmc", "property": "Mössbauer parameters", "of": {"nucleus": "197Au"}, "method": {"name": "r²SCAN", "program": "dft", "known_error": "Those of linear gold(I) were 11 to 38% too small, and those of square-planar gold(III) up to 1.9 mm/s off, most of all where the measured one is near zero."}, "notes": ["Spin–orbit coupling is left out, which can move the gradients at and beside Au. In our tests it moved some heavy elements' by next to nothing, and Bi's in Bi₂Se₃ by over half."], "structure": {"cell": {"a": 5.779, "c": 4.84}, "sites": [["Ag", "2c", "1/3", "2/3", 0.25], ["Au", "6h", 0.8329, 0.6658, 0.25]], "relaxed_in": "r²SCAN", "starting_structure": "a calculated one from the Materials Project"}, "values": {"sites": {"Au": {"isomer_shift_mm_per_s": null, "quadrupole_splitting_mm_per_s": -0.43, "Vzz_1e21_V_per_m2": -3.96, "asymmetry": 0.29, "Vzz_axis": "at right angles to c"}}}, "ground_state": {"method": "r²SCAN", "program": "dft", "energy_above_hull_meV_per_atom": 10, "magnetic_order": "none"}, "notes_on_the_results": {"notes": ["The parameters are for atoms at rest. Velocities are for the γ ray of 77.3 keV. The splitting has the sign of eQVzz, for the ground level's tabulated quadrupole moment Q of +547 mb (Stone, IAEA, INDC(NDS)-0833, 2021).", "At Au the isomer shift comes out as −0.12 mm/s.", "By Löwdin's projections in the DFT code, Au's d orbitals hold 9.79 electrons, and dxy + dx²−y² − (dxz + dyz)/2 − dz² is +0.01, with z along the axis of Vzz. These counts move charge from anions to cations, so they compare only between sites with like neighbours, and to about 0.03 electron. A positive imbalance makes Vzz more positive, but uneven p orbitals, which aren't counted, often outweigh it.", "The isomer shift is against a source in Pt, from the density at the nucleus by a straight line that is fitted to the measured shifts of 12 sites. It misses those by nearly a fifth of their range, so the shift isn't given as a value.", "The remaining notes are on the crystal's structure and ground state.", "The crystal lies 10 meV per atom above another structure of this formula, one from the Materials Project in space group Pm-3m."]}, "run_times": {"this_property": ["r²SCAN single point with electric field gradients (8 atoms, 3,332 k-points): 92 s on 4 vCPUs (Intel Xeon).", "r²SCAN single point with electric field gradients on a coarser k-mesh as a check (8 atoms, 1,573 k-points): 55 s on 4 vCPUs (Intel Xeon).", "r²SCAN single point (8 atoms, 810 k-points): 38 s on 4 vCPUs (Intel Xeon).", "Together these used 12 vCPU-minutes."]}}